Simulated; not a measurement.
{"fragment": "Al(EtCp)", "formula": "AlC7H9", "abbreviations": {"EtCp": "ethylcyclopentadienyl, C7H9"}, "face": "IrAl(110)", "about": "Part of a network of reactions for the thermal atomic layer deposition of IrAl on itself. The slab was cut from the crystal at rev-vdW-DF2's lattice (a = 3.006 Å), and is 6.5 Å thick, with its lowest 50% of atoms held and Al and Ir outermost. In rev-vdW-DF2 it had the lowest surface energy, by only 1 to 3%, of 8 endings of 5 low-index faces that aren't polar, each in its smallest cell, at chemical potentials midway between those of the film's equilibria with its two neighbouring solids. In rev-vdW-DF2's tests of this slab with Cl, CO and an adatom, a finer k-mesh than the energies' moved an energy of adsorption by up to 0.04 eV (2.2%), a wider cell (where the site was the same) by 0.02 eV (1.0%), and more held layers by 0.08 eV (4.1%), where the percentages are of those energies' mean size.", "method": "Plane-wave PAW DFT. rev-vdW-DF2 made the structures and vibrations, from starts that learned potentials proposed, and r²SCAN+rVV10, optB88-vdW and RPBE are single points on those structures. optB88-vdW is close kin to rev-vdW-DF2, so their agreement shows little, and RPBE has no dispersion, so it binds large fragments too weakly. A star marks what is adsorbed. Each fragment is alone in its cell on a clean face, where a film that grows is crowded and rough. Energies are electronic, with no zero-point energy unless they say so. The slab is Al32Ir32, with its lowest 32 atoms held, in a cell of 1.02 nm² by 25 Å, with a dipole correction. Its k-mesh is 2×2 shifted for structures and 3×3 for energies, which are extrapolated from a Gaussian smearing of 0.2 eV. Each energy had a search for lower electronic states. rev-vdW-DF2's also tested for a magnet, and the other methods have spin only where it found one. Free molecules and solids were relaxed in rev-vdW-DF2 too, in cells and meshes of their own, and each method has one cutoff for them and the slab. Atoms count as bonded within 1.22 times the sum of their covalent radii plus 0.1 Å, and hollows of different stacking aren't told apart. Wavenumbers are with the slab held still, so by the reduced mass the stretch of a bond to one of its atoms is too low, by up to about half where that atom is much the lighter.", "search": "The learned potential PET-MAD relaxed 112 starts, which were made by docking it at random sites. It then tried 96 changes to the lowest. Another learned potential relaxed 144 more starts. DFT relaxed 4 of the proposed structures.", "known_errors": ["Against 9 binding energies of H, O and small molecules on Ru, Rh and Ir, derived from measurements, the mean absolute error was 0.33 eV (29% of the mean size) in rev-vdW-DF2, 0.49 (43%) in r²SCAN+rVV10, 0.33 (29%) in optB88-vdW and 0.29 (25%) in RPBE. In rev-vdW-DF2, all of them were too strong. RPBE's error is mostly that of NH₃ and two alkanes, which it binds too weakly or not at all. In rev-vdW-DF2, 7 differences between them of over 0.2 eV (0.61 on average) were 25% off, and 100% had the right sign. So rev-vdW-DF2 missed our pass mark (0.2 eV and 25%, with differences under 50% off and 85% right in sign). Trends between faces are barely tested. No measured case had a halogen, a precursor or a large ligand, or was on Mo or a compound.", "In all 26 whole reactions that were checked against tabulated enthalpies (of metal halides, carbonyls and RuO₄), all four methods put the way from the gaseous precursor to the film too far uphill, by a mean 1.6 to 1.9 eV a molecule (47% to 57% of the mean size). Their spread doesn't show this error, and how it's shared among the steps is unknown.", "A random 75 early fragments were searched again, about three times as hard and from another seed. In rev-vdW-DF2 that found a state over 0.1 eV lower (3% of a mean formation energy) in 6 of them, by at most 0.8 eV. The larger ones among them had had about 50 to 65 starts on PET-MAD, where later ones have 112."], "adsorption_energy_eV": {"reaction": "Al(EtCp)(g) → Al(EtCp)*", "rev-vdW-DF2": -3.55, "r²SCAN+rVV10": -4.15, "optB88-vdW": -3.52, "RPBE": -2.62, "range": "1.53 eV, 44% of their mean size (0.63 eV without RPBE)", "signs": "agree"}, "formation_energy_eV": {"reaction": "Al(solid) + 7 CH4(g) → Al(EtCp)* + 9.5 H2(g)", "rev-vdW-DF2": 4.3, "r²SCAN+rVV10": 4.9, "optB88-vdW": 4.2, "RPBE": 6.09, "range": "1.89 eV, 39% of their mean size (0.70 eV without RPBE)", "signs": "agree"}, "desorption": {"about": "Whole, by detailed balance with an ideal gas, assuming that every collision sticks with no barrier, on 15 sites a nm². It may react sooner. The adsorbate's atoms vibrate harmonically on a rigid slab, with imaginary modes and those under 50 cm⁻¹ raised to that, which understates the entropy of what is loosely bound.", "°C": [200, 300, 400], "rev-vdW-DF2_zero_point_change_on_adsorbing_eV": 0.04, "free_energy_of_adsorption_at_10_Pa_eV": {"rev-vdW-DF2": [-2.14, -1.86, -1.58], "r²SCAN+rVV10": [-2.73, -2.45, -2.18], "optB88-vdW": [-2.11, -1.82, -1.55], "RPBE": [-1.2, -0.92, -0.64]}, "log10_rate_constant_per_s": {"rev-vdW-DF2": [-18.9, -12.5, -8.0], "r²SCAN+rVV10": [-25.3, -17.8, -12.5], "optB88-vdW": [-18.6, -12.2, -7.8], "RPBE": [-8.9, -4.3, -1.0], "range": [16.4, 13.5, 11.5], "range_without_RPBE": [6.7, 5.6, 4.7]}}, "in_rev-vdW-DF2": {"bonded": "Al to 2 Al and 2 Ir", "bonds_to_the_slab_Å": {"Al1–Ir(s)": [2.49, 2.5], "Al1–Al(s)": [2.91, 2.93]}, "own_bonds_Å": {"C2–C6": 1.53, "Al1–C9": 2.29, "C6–C9": 1.5, "Al1–C10": 2.23, "C9–C10": 1.43, "Al1–C12": 2.22, "C10–C12": 1.43, "Al1–C14": 2.23, "C12–C14": 1.42, "Al1–C16": 2.25, "C9–C16": 1.43, "C14–C16": 1.43}, "bader_charge_e": 1.17, "bader_charges_e": {"Al1": 1.94, "C2": 0.02, "C6": 0.06, "C9": -0.16, "C10": -0.26, "C12": -0.22, "C14": -0.22, "C16": -0.24}, "work_function_eV": {"clean": 5.22, "with_it": 4.32}, "d_band_centre_of_the_bonded_atoms_when_clean_eV": -1.69, "largest_move_of_a_slab_atom_Å": 0.12, "wavenumbers_cm-1": "6i 37 49 71 116 142 152 203 211 257 262 327 416 472 593 596 617 761 789 800 844 848 880 906 973 1019 1038 1046 1057 1066 1193 1216 1253 1298 1341 1361 1366 1392 1419 1442 1452 1465 2889 2927 2936 2987 3011 3123 3134 3139 3154", "poses_and_their_eV_above_it_on_the_structures_mesh": [["Al to 2 Al and 2 Ir", 0.0], ["Al to 2 Al and 2 Ir", 0.04]], "structure_Å": "Al1 0.00 0.00 1.83; C2 3.47 1.16 3.77; H3 4.27 1.91 3.74; H4 3.62 0.49 2.91; H5 3.59 0.56 4.69; C6 2.10 1.83 3.72; H7 2.03 2.47 2.83; H8 1.98 2.51 4.59; C9 0.94 0.87 3.72; C10 0.99 -0.56 3.75; H11 1.90 -1.16 3.77; C12 -0.34 -1.06 3.75; H13 -0.63 -2.11 3.73; C14 -1.23 0.05 3.69; H15 -2.31 0.00 3.63; C16 -0.44 1.24 3.66; H17 -0.82 2.25 3.58; Al(s) -1.79 1.25 -0.10; Al(s) 1.80 -1.29 -0.09; Ir(s) 0.86 1.19 -0.17; Ir(s) -0.85 -1.24 -0.17"}, "run_times": ["a search for a fragment's poses with the learned potential PET-MAD (81 atoms): 400 s on 16 vCPUs (Intel Xeon).", "relaxations with a learned potential, and not DFT (81 atoms): 25 s on one shared H100.", "rev-vdW-DF2 relaxation of a slab, 5 runs (64 to 81 atoms): 18 to 608 s each on 16 vCPUs (AMD EPYC, Intel Xeon).", "rev-vdW-DF2 single point on a slab, with a search for lower electronic states, 3 runs (64 to 81 atoms): 13 to 628 s each on 16 vCPUs (AMD EPYC, Intel Xeon).", "r²SCAN+rVV10 single point on a slab, with a search for lower electronic states, 2 runs (64 to 81 atoms): 79 to 113 s each on 16 vCPUs (AMD EPYC).", "optB88-vdW single point on a slab, with a search for lower electronic states, 2 runs (64 to 81 atoms): 30 to 50 s each on 16 vCPUs (AMD EPYC, Intel Xeon).", "RPBE single point on a slab, with a search for lower electronic states, 2 runs (64 to 81 atoms): 19 to 97 s each on 16 vCPUs (AMD EPYC, Intel Xeon).", "rev-vdW-DF2 force constants of an adsorbate by finite differences in the DFT code, 3 runs (81 atoms): 385 to 1,121 s each on 16 vCPUs (AMD EPYC, Intel Xeon)."]}